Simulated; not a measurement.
{"reaction": "Ti(OMe)3(OiPr) → Ti(OH)(OMe)3 + propene", "what": "Loss of an alkene from OiPr in isopropoxotrimethoxotitanium, in the gas", "ligands": {"OMe": "methoxo", "OiPr": "isopropoxo", "OH": "hydroxo"}, "about": "Each species is calculated as one uncharged molecule in vacuum, in its lowest form found, whatever its form in a real solid, liquid or vapour. Molecules are chosen to fill series, and some have never been made.", "series": ["Loss of an alkene from OiPr in M(OMe)3(OiPr), in the gas", "Loss of an alkene from X in Ti(OMe)3X, in the gas", "Loss of an alkene from OiPr in Ti(OiPr)Z3, in the gas"], "method": {"program": "Our DFT code, in Gaussian basis sets, with all electrons and scalar relativity (X2C).", "structures": "Shapes, conformers and spins were searched with the learned potential OrbMol-v2. The lowest few of each spin were then relaxed in PBE0-D3(BJ), which also gave the harmonic vibrations. That used x2c-TZVPPall on C and H, and the energies' basis on other atoms.", "energies": "Single points on those structures, each with a search for lower electronic states, in x2c-TZVPPall (quadruple zeta from K on) with added diffuse functions, and with no counterpoise correction. Open shells are unrestricted, and so is a singlet where that lowers it. Each species has the spin that is lowest in ωB97M-V, which is the main method. ωB97M(2) is a double hybrid.", "CCSD(T)": "On restricted Hartree–Fock orbitals, in x2c-TZVPPall, plus MP2's change on going to x2c-QZVPPall with added diffuse functions. Hf to Hg instead have cc-pwCVTZ-PP and cc-pwCVQZ-PP, with core potentials. The valence is correlated, with any shells just under it, and the rest is frozen. It isn't extrapolated to a complete basis.", "ωB97M-V in PySCF": "A repeat in a second code, PySCF, on the same structures, in def2-TZVPPD, which has core potentials beyond Kr and otherwise no relativity.", "thermal_terms": "An ideal gas at 1 bar, of rigid rotors with PBE0-D3(BJ)'s unscaled harmonic vibrations. The entropy of modes under about 100 cm⁻¹ is damped by Grimme's formula. Only one conformer counts, so entropies and free energies of floppy molecules are rough. All the methods share these terms, and the spin–orbit shift.", "charges_and_bond_orders": "Intrinsic charges and spin populations come from our DFT code's own form of intrinsic atomic orbitals, and bond orders are Wiberg–Mayer indices in similar orbitals.", "spin_orbit_coupling": "Only degenerate radicals' first-order lowering is counted, from their PBE0 orbitals, or for a free atom from our DFT code's built-in PBE atom."}, "check_against_measurements": "This kind of step is unchecked, as the check had no such case. On 16 measured enthalpies of reductive elimination (of H2, CH4, SiH4 or a halogen, mostly from groups 13 and 14), ωB97M-V is off by a mean of 11 kJ/mol (3.7%), and passes the marks that were set beforehand.", "check_of_the_search": "Of 139 random reactions that were searched again, with 2.5 times the effort and other random starts, 0 of 263 species and 2 of 32 saddles came out over 4 kJ/mol lower. The largest fall in a barrier was 41 kJ/mol (13%). The reaction enthalpies moved by a mean of 0.1 kJ/mol (0.04%). That leaves out 1 whose repeat hadn't ended.", "products_less_reactants": {"enthalpy_at_298_K_kJ_per_mol": {"ωB97M-V": 69.4, "PBE0-D3(BJ)": 80.2, "r²SCAN-D4": 75.7, "ωB97M(2)": 74.5, "CCSD(T)": 71.9, "ωB97M-V in PySCF": 70.8}, "agreement": "The 6 values agree on its sign. They span 11 kJ/mol, or 16% of ωB97M-V's.", "its_parts_kJ_per_mol": {"ωB97M-V electronic energy": 81.3, "spin–orbit shift": 0.0, "PBE0-D3(BJ) zero-point energy": -14.7, "heating to 298 K": 2.8}, "PBE0-D3(BJ)_entropy_at_298_K_J_per_mol_K": 182, "ωB97M-V_Gibbs_energy_at_1_bar_kJ_per_mol": {"298 K": 15, "500 K": -24, "700 K": -64}, "D3(BJ)_dispersion's_part_of_PBE0's_value_kJ_per_mol": 14.6}, "barrier": {"path": "One step, in the reactant's spin, in which a hydrogen moves from the alkyl group's second carbon to the ligand's donor atom, whose bond to that group breaks. No other mechanism was searched, and one may be faster.", "search": "It's the lowest found in 48 tries with the learned potential OrbMol-v2, refined in PBE0-D3(BJ). It was followed downhill to both sides in PBE0-D3(BJ) too.", "check_against_measurements": "This kind of step is unchecked, as the check had no such case. A check on 9 measured activation energies (of β-hydride elimination from alkyls of B, Al and Ga, and of the decay of SiH4, Si2H6 and GeH4) missed its marks, as only 5 gave a saddle in PBE0. With ωB97M-V added for such saddles, 9 of the same cases give one, and ωB97M-V is off by a mean of 10 kJ/mol (6.3%), and most on Si2H6, whose saddle lies under its products. Its changes between like molecules are 83% off, and too few are clear for a verdict.", "from_the_separate_reactants_to_the_saddle_without_tunnelling": {"enthalpy_at_298_K_kJ_per_mol": {"ωB97M-V": 245.8, "PBE0-D3(BJ)": 244.4, "r²SCAN-D4": 229.1, "ωB97M(2)": 242.4, "CCSD(T)": 249.6, "ωB97M-V in PySCF": 245.9}, "agreement": "The 6 values agree on its sign. They span 21 kJ/mol, or 8% of ωB97M-V's.", "its_parts_kJ_per_mol": {"ωB97M-V electronic energy": 265.4, "spin–orbit shift": 0.0, "PBE0-D3(BJ) zero-point energy": -20.2, "heating to 298 K": 0.5}, "PBE0-D3(BJ)_entropy_at_298_K_J_per_mol_K": -1, "ωB97M-V_Gibbs_energy_at_1_bar_kJ_per_mol": {"298 K": 246, "500 K": 246, "700 K": 245}, "D3(BJ)_dispersion's_part_of_PBE0's_value_kJ_per_mol": -0.7}, "saddle_in_PBE0-D3(BJ)": {"imaginary_wavenumber_cm⁻¹": 1406, "breaking": [{"bond": "C–H", "length_Å": 1.248, "order": 0.5}, {"bond": "O–C", "length_Å": 2.182, "order": 0.23}], "forming": [{"bond": "O–H", "length_Å": 1.461, "order": 0.23}], "moving_hydrogen's_intrinsic_charge_e": 0.34, "centre's_intrinsic_charge_e": 1.47, "atoms_Å": "Ti 0.000 0.000 0.000; C 2.394 -1.717 -0.652; O 1.108 -1.211 -0.779; H 2.978 -1.163 0.094; H 2.926 -1.658 -1.608; H 2.367 -2.771 -0.350; C -1.096 2.306 -1.717; O -0.789 1.038 -1.249; H -0.739 2.432 -2.746; H -0.638 3.087 -1.100; H -2.181 2.464 -1.717; C -2.237 -1.829 0.602; O -1.266 -0.908 0.997; H -2.761 -2.219 1.482; H -2.983 -1.369 -0.057; H -1.794 -2.680 0.070; C 0.608 1.707 3.624; C 0.399 0.373 3.255; C 1.400 -0.686 3.454; O 0.857 0.920 1.193; H 1.504 1.953 4.184; H 0.861 1.740 2.402; H -0.257 2.341 3.775; H -0.578 0.057 2.898; H 1.300 -1.482 2.720; H 1.200 -1.113 4.447; H 2.414 -0.290 3.459"}}, "rates": {"method": "Transition-state theory for this one path, with no tunnelling or recrossing. It's capped where the step or its reverse would outrun the collisions of hard spheres 5 Å across. It's the forward rate alone, in the high-pressure limit, so a small molecule at a reactor's pressure can be far slower, and a surface far faster. The rates aren't checked against measurements, and an error of 10 kJ/mol changes one 8-fold at 300 °C. The methods share their entropies, whose error can be tenfold too, and isn't in the spread.", "200 °C": {"log10_of_the_rate_per_s": {"ωB97M-V": -14.1, "PBE0-D3(BJ)": -14.0, "r²SCAN-D4": -12.3, "ωB97M(2)": -13.8, "CCSD(T)": -14.5}, "spread_across_methods_in_powers_of_ten": 2.3, "in_ωB97M-V": {"set_by": "the saddle", "ΔH_kJ_per_mol": 246, "log10_of_the_prefactor_of_exp(−ΔH/RT)_per_s": 13.1}}, "300 °C": {"log10_of_the_rate_per_s": {"ωB97M-V": -9.3, "PBE0-D3(BJ)": -9.2, "r²SCAN-D4": -7.8, "ωB97M(2)": -9.0, "CCSD(T)": -9.6}, "spread_across_methods_in_powers_of_ten": 1.9, "in_ωB97M-V": {"set_by": "the saddle", "ΔH_kJ_per_mol": 247, "log10_of_the_prefactor_of_exp(−ΔH/RT)_per_s": 13.2}}, "400 °C": {"log10_of_the_rate_per_s": {"ωB97M-V": -5.9, "PBE0-D3(BJ)": -5.7, "r²SCAN-D4": -4.6, "ωB97M(2)": -5.6, "CCSD(T)": -6.2}, "spread_across_methods_in_powers_of_ten": 1.6, "in_ωB97M-V": {"set_by": "the saddle", "ΔH_kJ_per_mol": 247, "log10_of_the_prefactor_of_exp(−ΔH/RT)_per_s": 13.3}}}, "species": [{"species": "Ti(OMe)3(OiPr)", "name": "isopropoxotrimethoxotitanium", "formula": "C6H16O4Ti", "spin": "singlet", "starts_relaxed": {"by the learned potential": 40, "by DFT, until clearly higher": 3}, "in_PBE0-D3(BJ)": {"bonds_to_the_centre": [{"ligand": "OMe", "count": 3, "distances_Å": {"Ti–O": 1.795}, "bond_order": 0.95, "relaxed_force_constant_N_per_m": 335, "ligand's_intrinsic_charge_e": -0.38}, {"ligand": "OiPr", "count": 1, "distances_Å": {"Ti–O": 1.792}, "bond_order": 0.97, "relaxed_force_constant_N_per_m": 350, "ligand's_intrinsic_charge_e": -0.37}], "angles_degrees": {"O–Ti–O": [109, 110]}, "centre's_charge_e": {"intrinsic": 1.5, "Bader": 2.32}, "dipole_moment_D": 0.32, "highest_filled_level_eV": -7.59, "orbital_gap_eV": 7.05, "zero_point_energy_kJ_per_mol": 585.3, "entropy_at_298_K_J_per_mol_K": 580, "strongest_harmonic_infrared_bands_[cm⁻¹,km/mol]": [[645, 373], [1166, 280], [1170, 428], [1191, 928], [3004, 312]], "atoms_Å": "Ti 0.000 0.000 0.000; C 2.939 0.349 -0.631; O 1.778 -0.217 -0.115; H 3.585 -0.431 -1.045; H 3.495 0.869 0.157; H 2.715 1.071 -1.424; C -1.313 1.203 -2.468; O -0.559 1.094 -1.304; H -0.680 1.525 -3.300; H -2.107 1.945 -2.336; H -1.775 0.246 -2.737; C -1.697 -2.480 0.443; O -0.797 -1.597 -0.145; H -2.184 -2.032 1.316; H -2.473 -2.763 -0.276; H -1.180 -3.390 0.764; C 1.313 1.675 2.935; C 0.026 0.873 2.913; C 0.186 -0.480 3.579; O -0.419 0.711 1.590; H 2.105 1.126 2.421; H 1.174 2.634 2.434; H 1.633 1.864 3.962; H -0.753 1.439 3.441; H -0.749 -1.041 3.536; H 0.472 -0.366 4.627; H 0.962 -1.059 3.072"}}, {"species": "Ti(OH)(OMe)3", "name": "hydroxotrimethoxotitanium", "formula": "C3H10O4Ti", "spin": "singlet", "starts_relaxed": {"by the learned potential": 32, "by DFT, until clearly higher": 3}, "in_PBE0-D3(BJ)": {"bonds_to_the_centre": [{"ligand": "OH", "count": 1, "distances_Å": {"Ti–O": 1.821}, "bond_order": 0.93, "relaxed_force_constant_N_per_m": 337, "ligand's_intrinsic_charge_e": -0.43}, {"ligand": "OMe", "count": 3, "distances_Å": {"Ti–O": 1.783}, "bond_order": 0.99, "relaxed_force_constant_N_per_m": 360, "ligand's_intrinsic_charge_e": -0.36}], "angles_degrees": {"O–Ti–O": [107, 108, 110, 111]}, "centre's_charge_e": {"intrinsic": 1.52, "Bader": 2.33}, "dipole_moment_D": 2.09, "highest_filled_level_eV": -7.87, "orbital_gap_eV": 7.12, "zero_point_energy_kJ_per_mol": 361.2, "entropy_at_298_K_J_per_mol_K": 497, "strongest_harmonic_infrared_bands_[cm⁻¹,km/mol]": [[657, 218], [742, 224], [1170, 304], [1192, 858], [3009, 273]], "atoms_Å": "Ti 0.000 0.000 0.000; O -0.150 -1.052 -1.479; H -0.060 -0.801 -2.397; C 0.502 -1.465 2.628; O -0.085 -1.054 1.435; H -0.152 -1.228 3.473; H 1.467 -0.973 2.787; H 0.664 -2.547 2.612; C -2.521 1.631 0.597; O -1.314 1.206 0.052; H -2.763 1.072 1.507; H -2.465 2.694 0.848; H -3.333 1.490 -0.123; C 2.112 2.179 0.011; O 1.534 0.913 -0.013; H 1.347 2.963 0.016; H 2.733 2.294 0.904; H 2.749 2.319 -0.868"}}, {"species": "propene", "name": "propene", "formula": "C3H6", "smiles": "C=CC", "spin": "singlet"}], "run_times": ["search over shapes, conformers and spins, with the learned potential OrbMol-v2, 3 runs (9 to 27 atoms): 18 to 280 s each on 4 vCPUs (AMD EPYC).", "PBE0-D3(BJ) relaxations and vibrations, in our DFT code (27 atoms): 482 s on 16 vCPUs (AMD EPYC).", "single points in four functionals, with PBE0's charges and bond orders, in our DFT code, 2 runs (27 atoms): 164 to 176 s each on 16 vCPUs (AMD EPYC).", "PBE0-D3(BJ) relaxations and vibrations, in our DFT code (18 atoms): 399 s on 8 vCPUs (AMD EPYC).", "single points in four functionals, with PBE0's charges and bond orders, in our DFT code (18 atoms): 111 s on 8 vCPUs (AMD EPYC).", "PBE0-D3(BJ) relaxations and vibrations, in our DFT code (9 atoms): 12 s on 4 vCPUs (AMD EPYC).", "single points in four functionals, with PBE0's charges and bond orders, in our DFT code (9 atoms): 27 s on 4 vCPUs (AMD EPYC).", "CCSD(T) in a triple-zeta basis, and MP2 in a quadruple-zeta one, in our DFT code, 2 runs (27 atoms): 44 to 47 s each on one H200.", "CCSD(T) in a triple-zeta basis, and MP2 in a quadruple-zeta one, in our DFT code (18 atoms): 495 s on 16 vCPUs (AMD EPYC).", "CCSD(T) in a triple-zeta basis, and MP2 in a quadruple-zeta one, in our DFT code (9 atoms): 7 s on 8 vCPUs (AMD EPYC).", "search for the saddle point, with the learned potential OrbMol-v2 (27 atoms): 428 s on 4 vCPUs (Intel Xeon).", "PBE0-D3(BJ) saddle search and vibrations, in our DFT code (27 atoms): 747 s on 16 vCPUs (AMD EPYC)."]}